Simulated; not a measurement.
{"formula": "RhAu2Zn8", "space_group": "C2/m", "property": "electric field gradients and quadrupole couplings", "method": {"name": "r²SCAN", "program": "dft", "known_error": "These runs use's own PAW data, which differ from the ground state's."}, "notes": ["The gradients are for atoms at rest. Vzz is the tensor's principal value of largest size. A coupling is the size of eQVzz/h, for the isotope's tabulated quadrupole moment Q (Stone, IAEA, INDC(NDS)-0833, 2021). A site's number counts its element's sites in the structure's order.", "Spin–orbit coupling is left out, which can move the gradients at and beside Au. In our tests it moved some heavy elements' by next to nothing, and Bi's in Bi₂Se₃ by over half.", "At Rh, Zn1, Zn2, Zn3 and Zn4, a coarser mesh of k-points may change the gradient by up to a quarter, or by 0.04 × 10²¹ V/m² where it is small."], "caution": "Some of these results are doubtful; see the notes after them.", "structure": {"cell": {"a": 17.538, "b": 4.35, "c": 4.531, "beta": 102.12}, "sites": [["Rh", "2a", 0, 0, 0], ["Au", "4i", 0.3312, 0, 0.2421], ["Zn", "4i", 0.0742, 0, 0.5534], ["Zn", "4i", 0.1537, 0, 0.1074], ["Zn", "4i", 0.2501, 0, 0.6766], ["Zn", "4i", 0.4286, 0, 0.8286]], "relaxed_in": "r²SCAN", "starting_structure": "a calculated one from the Alexandria database"}, "values": {"sites": {"Rh": {"Vzz_1e21_V_per_m2": -5.18, "asymmetry": 0.14}, "Au": {"Vzz_1e21_V_per_m2": 9.16, "asymmetry": 0.12, "Vzz_axis": "at 45° to its shortest bond (to Zn)", "isotope": "197Au", "quadrupole_coupling_size_MHz": 121, "highest_NQR_line_MHz": 60.8}, "Zn1": {"Vzz_1e21_V_per_m2": -5.52, "asymmetry": 0.73, "isotope": "67Zn", "quadrupole_coupling_size_MHz": 16.3, "highest_NQR_line_MHz": 4.5}, "Zn2": {"Vzz_1e21_V_per_m2": -2.62, "asymmetry": 0.57, "isotope": "67Zn", "quadrupole_coupling_size_MHz": 7.72, "highest_NQR_line_MHz": 2.19}, "Zn3": {"Vzz_1e21_V_per_m2": 1.04, "asymmetry": 0.01, "isotope": "67Zn", "quadrupole_coupling_size_MHz": 3.08, "highest_NQR_line_MHz": 0.924}, "Zn4": {"Vzz_1e21_V_per_m2": -5.42, "asymmetry": 0.83, "isotope": "67Zn", "quadrupole_coupling_size_MHz": 16.0, "highest_NQR_line_MHz": 4.35}}}, "ground_state": {"method": "r²SCAN", "program": "dft", "energy_above_hull_meV_per_atom": 65, "magnetic_order": "none"}, "notes_on_the_results": {"notes": ["By Löwdin's projections in the DFT code, Au's d orbitals hold 9.78 electrons, and dxy + dx²−y² − (dxz + dyz)/2 − dz² is −0.02, with z along the axis of Vzz. These counts move charge from anions to cations, so they compare only between sites with like neighbours, and to about 0.03 electron. A positive imbalance makes Vzz more positive, but uneven p orbitals, which aren't counted, often outweigh it.", "The gradient at Au is less sure than the known error says. Those of linear gold(I) were 11 to 38% too small, and those of square-planar gold(III) up to 1.9 mm/s off, most of all where the measured one is near zero.", "Where the asymmetry is near 1, Vzz's sign and axis say little."]}, "run_times": {"this_property": ["r²SCAN single point with electric field gradients (11 atoms, 1,125 k-points): 38 s on 4 vCPUs (Intel Xeon).", "r²SCAN single point with electric field gradients on a coarser k-mesh as a check (11 atoms, 512 k-points): 41 s on 4 vCPUs (Intel Xeon).", "r²SCAN single point (11 atoms, 512 k-points): 20 s on 16 vCPUs (AMD EPYC).", "Together these used 11 vCPU-minutes."]}}